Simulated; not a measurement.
{"formula": "Ca6ZrS8", "space_group": "Fm-3m", "property": "quasiparticle band gap", "method": {"name": "G₀W₀ from r²SCAN, without phonons or spin–orbit coupling, but for the values that name the coupling", "program": "dft", "known_error": "In our tests on nine chalcogenides, nitrides and silicides of early transition metals, G₀W₀ from r²SCAN missed the measured gap by 0.15 eV on average, and was usually too wide."}, "notes": ["For the gap with spin–orbit coupling, each band edge is moved as the coupling moves it in r²SCAN.", "Excitons absorb light below this gap: by some tens of meV in a covalent semiconductor, by up to several tenths of an eV in an oxide, and by 1 to 4 eV where molecular ions or separate groups, such as NO₂⁻ or VO₄³⁻, hold them.", "The DFT code gives the quasiparticle levels, and our own scripts extrapolate them in plane waves and k-points and interpolate them onto a denser mesh of k-points.", "Coordinates of k are in the reciprocal axes of the conventional cell."], "values": {"band_gap_eV": 3.85, "gap_type": "indirect, but nearly direct", "valence_top_at": "Γ", "conduction_bottom_at": "near k = (0.33, 0, 0)", "least_direct_gap_eV": 3.87, "least_direct_gap_at": "Γ", "numerical_error_eV": 0.07, "quasiparticle_weight_at_valence_top": 0.77, "quasiparticle_weight_at_conduction_bottom": 0.78, "gap_between_the_same_states_in_r²SCAN_eV": 2.52, "gap_between_the_same_states_with_bare_exchange_eV": 10.1, "band_gap_with_spin_orbit_eV": 3.8, "least_direct_gap_with_spin_orbit_eV": 3.82}, "structure": {"cell": {"a": 11.311}, "sites": [["Ca", "24d", 0, 0.25, 0.25], ["Zr", "4a", 0, 0, 0], ["S", "8c", 0.25, 0.25, 0.25], ["S", "24e", 0.2299, 0, 0]], "relaxed_in": "r²SCAN", "starting_structure": "a calculated one, made by putting other elements into a structure from the Materials Project or the Crystallography Open Database and relaxing it with the learned potential PET-OMat"}, "ground_state": {"method": "r²SCAN", "program": "dft", "energy_above_hull_meV_per_atom": 0, "band_gap_eV": 2.47, "magnetic_order": "none"}, "notes_on_the_results": {"notes": ["At their nearest, the two edges' k-points lie 0.19 Å⁻¹ apart.", "On 16 k-points, with the screening and the empty bands cut off at 100 eV, G₀W₀'s gap is an unconverged 3.82 eV. Extrapolating the mesh, from 8 and 16 points, changes that by +0.02 eV. Extrapolating the basis, by runs with harder PAW files and cutoffs of up to 260 eV on a coarser mesh, and by a remainder that is fitted to higher cutoffs in small cells, changes it by +0.01 eV. An edge lies between the mesh's points, where the correction is interpolated. The numerical error is about ±0.07 eV, mostly from the basis."]}, "run_times": {"this_property": ["G₀W₀@r²SCAN quasiparticle energies with their ground state, 5 runs (15 atoms): from 11 s (1 k-point, 881 bands, 100 eV screening cutoff) to 31 s (1 k-point, 1,801 bands, 165 eV screening cutoff) on 4 vCPUs (Intel Xeon), summing to 2.0 min.", "G₀W₀@r²SCAN quasiparticle energies with their ground state (15 atoms, 1 k-point, 3,504 bands, 260 eV screening cutoff): 23 s on 16 vCPUs (AMD EPYC).", "r²SCAN single point with band energies (15 atoms, 3×3×3 k-mesh, bands at 1 k-point): 8 s on 4 vCPUs (Intel Xeon).", "r²SCAN+SOC single point with band energies (15 atoms, 3×3×3 k-mesh, with a search for the band edges over many further k-points): 8 s on 16 vCPUs (AMD EPYC).", "Together these used 17 vCPU-minutes."]}}